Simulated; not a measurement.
{"formula": "Sr4LaIn5", "space_group": "P4/mmm", "property": "plasma frequency and Fermi velocity", "method": {"name": "r²SCAN", "program": "The DFT code and BoltzTraP2 26.3.1", "known_error": "In our tests on 28 metals, its plasma frequencies missed the measured ones by 13% in the median and were mostly too high, most of all in the magnets Fe and FeSn, at 1.7 and 2.6 times the measured."}, "notes": ["BoltzTraP2 interpolated the bands from 180 irreducible k-points. The sums over the Fermi surface are at 300 K, without spin–orbit coupling. The plasma frequency is Drude's, unscreened. All electrons are taken to have one mean free path λ, which isn't calculated. Correlations that make electrons heavier are left out."], "structure": {"cell": {"a": 4.033, "c": 20.24}, "sites": [["Sr", "2g", 0, 0, 0.1975], ["Sr", "2g", 0, 0, 0.3991], ["La", "1a", 0, 0, 0], ["In", "1d", 0.5, 0.5, 0.5], ["In", "2h", 0.5, 0.5, 0.0941], ["In", "2h", 0.5, 0.5, 0.2983]], "relaxed_in": "r²SCAN", "starting_structure": "a calculated one from the Alexandria database"}, "values": {"plasma_frequency_eV": 4.45, "rms_fermi_velocity_1e5_m_per_s": 7.37, "resistivity_times_mean_free_path_1e-16_ohm_m2": 18.9, "lowest_plasma_frequency_eV": 3.95, "highest_plasma_frequency_eV": 4.68, "resistivity_times_mean_free_path_along_best_axis_1e-16_ohm_m2": 16.9, "resistivity_times_mean_free_path_along_worst_axis_1e-16_ohm_m2": 24.6}, "ground_state": {"method": "r²SCAN", "program": "dft", "energy_above_hull_meV_per_atom": 25, "magnetic_order": "none"}, "notes_on_the_results": {"notes": ["The plasma frequency is 4.68 eV in the ab plane and 3.95 along c, with a root mean square of 4.45. On their own k-mesh, these sums have 0.46 states per eV and atom at the Fermi level.", "The resistivity times λ is 16.9 × 10⁻¹⁶ Ω m² in the ab plane and 24.6 along c, with a harmonic mean of 18.9."]}, "run_times": {"this_property": ["r²SCAN single point with band energies (10 atoms, 128 k-points, bands at 40 k-points): 22 s on 4 vCPUs (Intel Xeon).", "r²SCAN single point with band energies, 4 runs (10 atoms, 128 k-points): from 13 s (bands at 180 k-points) to 25 s (bands at 320 k-points) on 16 vCPUs (AMD EPYC), summing to 68 s.", "BoltzTraP2, band interpolation and Boltzmann transport, 3 runs (10 atoms, 11 bands): from 5 s (40 irreducible k-points) to 8 s (180 irreducible k-points) on 4 vCPUs (AMD EPYC), summing to 21 s.", "Together these used 21 vCPU-minutes."]}}